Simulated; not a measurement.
{"formula": "K2NpPu2S6", "space_group": "C2/m", "property": "relaxed structure and formation energy", "method": {"name": "r²SCAN+rVV10", "program": "dft", "known_error": "On compounds of Pa to Cm in our tests, with or without rVV10, it missed over 50 measured formation enthalpies by 0.07 to 0.08 eV per atom and 147 volumes by 2.2% on average."}, "notes": ["A learned potential took the relaxation's first steps, and DFT finished it. No distortion of lower symmetry was looked for, except any that an order of spins or orbitals brings, so the crystal may be unstable against one.", "In our tests the cohesive energies of Th to Cm missed by up to 1 eV per atom.", "The density takes Pu's mass number as 244.", "A label such as S1 counts that element's sites, in the structure's order.", "The formation energy is relative to bcc K, α-Np, distorted δ-Pu (not its usual form, antiferromagnetic in r²SCAN+rVV10, unlike the real metal) and orthorhombic S₈.", "A partly filled 5f shell has several states in r²SCAN, and a calculation can end in one that is up to 0.1 eV per atom above the lowest, with another gap and another ranking of the magnetic orders.", "The moments on neptunium and plutonium are the spins alone, without the orbital moment, which opposes the spin and is usually as large or larger. The real moments on neptunium and plutonium, and their order, may be quite different, or they may vanish. With five 5f electrons plutonium's real moment is about 1 μB at most, and with six it is zero, so a larger spin here doesn't mean a larger real moment.", "Neptunium and plutonium have no stable isotopes, so this crystal is radioactive.", "r²SCAN+rVV10 can choose the wrong magnetic order, or give one to a crystal that really has none."], "caution": "Some of these results are doubtful; see the notes after them.", "structure": {"cell": {"a": 7.114, "b": 12.174, "c": 7.684, "beta": 108}, "sites": [["K", "4g", 0, 0.1691, 0], ["Np", "2c", 0, 0, 0.5], ["Pu", "4h", 0, 0.3342, 0.5], ["S", "4i", 0.2547, 0, 0.3015], ["S", "8j", 0.2285, 0.1643, 0.6986]], "relaxed_in": "r²SCAN+rVV10", "before_relaxation": {"source": "a calculated one from the Alexandria database", "space_group": "C2/m", "cell": {"a": 7.022, "b": 12.13, "c": 7.818, "beta": 107.45}, "sites": [["K", "4g", 0, 0.1679, 0], ["Np", "2c", 0, 0, 0.5], ["Pu", "4h", 0, 0.3342, 0.5], ["S", "4i", 0.2614, 0, 0.3076], ["S", "8j", 0.2273, 0.1655, 0.6919]]}}, "values": {"formation_energy_eV_per_atom": -1.932, "cohesive_energy_eV_per_atom": 4.9, "band_gap_eV": 0.53, "gap_is_direct": true, "least_direct_gap_eV": 0.53, "density_g_per_cm3": 5.22, "volume_Å3_per_atom": 28.77, "magnetic_order": "ferromagnetic", "kind_of_order_is_decided_in_this_method": false, "net_moment_μB_per_formula_unit": 13.0, "dimensions_of_bonding": 3, "is_polar": false, "nearest_neighbours_Å": {"Np–S": 2.7, "Pu–S": 2.78, "K–S": 3.21}, "neighbours": {"K": "6 S (2 at 3.21, 2 at 3.22 and 2 at 3.23 Å) [KS₆ octahedron, angles 76 to 102°]", "Np": "6 S (2 at 2.70 and 4 at 2.73 Å) [NpS₆ octahedron, angles 86 to 94°]", "Pu": "6 S (2 at 2.78, 2 at 2.79 and 2 at 2.81 Å) [PuS₆ octahedron, angles 83 to 97°]", "S1": "1 Np at 2.70 Å, 2 Pu at 2.79 Å and 2 K at 3.21 Å", "S2": "1 Np at 2.73 Å, 2 Pu at 2.78 and 2.81 Å and 2 K at 3.22 and 3.23 Å"}}, "notes_on_the_results": {"notes": ["Through its 6 S, Np shares edges with 6 Pu. Through its 6 S, Pu shares edges with 3 Np and 3 Pu. That count leaves out K.", "No energy above the hull was calculated in this method.", "The magnetic order is undecided, since the lowest states are too close to rank with confidence.", "The band gap is direct, at Γ. Both edges of the gap belong to the majority spin. r²SCAN puts the filled 5f levels of neptunium and plutonium too high and the empty ones too low, so the real gap may be much wider than r²SCAN's.", "The f electrons can settle in several states here, and a plain start needn't reach the lowest. So after a first relaxation and search of the magnetic orders, the DFT code searched for it, on coarse settings and with no symmetry imposed. The r²SCAN+rVV10 structure and order were then found again, starting from that search's orbitals. A lower state may still exist, as in a larger cell. Each search of the orbitals was also tried with a negligible U, of 10⁻⁶ eV, which can change where it ends. The crystal isn't compared with competing phases, since their orbitals weren't searched in that way. The ground state wasn't run with spin–orbit coupling."]}, "run_times": {"relaxation_and_ground_state": ["The learned potential PET-OMat, first guess at the structure, which DFT may not use (11 atoms): 12 s on 4 vCPUs (AMD EPYC).", "r²SCAN+rVV10 single point, 27 runs (spin-polarised): from 58 s (11 atoms, 36 k-points, light settings) to 13 min (22 atoms, 81 k-points) on 4 vCPUs (Intel Xeon), summing to 1.9 h.", "r²SCAN+rVV10 single point, 15 runs (spin-polarised): from 34 s (22 atoms, 18 k-points, light settings) to 12 min (22 atoms, 75 k-points) on 16 vCPUs, summing to 54 min.", "r²SCAN+rVV10 relaxation, 4 runs (spin-polarised): from 2.8 min (11 atoms, 63 k-points, 7 steps) to 17 min (22 atoms, 30 k-points, 5 steps) on 16 vCPUs, summing to 30 min.", "r²SCAN+rVV10 relaxation (22 atoms, 75 k-points, spin-polarised, 5 steps): 19 min on 32 vCPUs (Intel Xeon).", "r²SCAN+rVV10 relaxation (11 atoms, 4×4×4 k-mesh, spin-polarised, 5 steps): 8.8 min on 4 vCPUs (Intel Xeon).", "r²SCAN+rVV10 search for the lowest filling of the orbitals, 6 runs (spin-polarised, light settings): from 51 s (11 atoms, 8 k-points) to 3.3 min (22 atoms, 4 k-points) on 4 vCPUs (Intel Xeon), summing to 13 min.", "r²SCAN+rVV10 single point with band energies, 2 runs (11 atoms, 162 k-points, spin-polarised): 4.3 min (bands at 5 k-points) and 5.9 min (bands at 116 k-points) on 4 vCPUs (Intel Xeon).", "Together these used 43 vCPU-hours."]}}